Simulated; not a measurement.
{"material": "amorphous Er₀.₆Nb₀.₄O₁.₉ on GaN", "family": "amorphous insulators on GaN and silicon carbide", "design": {"channel": "GaN", "host": "Er", "guest": "Nb", "share": 0.4, "nitrogen": 0}, "what": "one periodic stack of amorphous Er₀.₆Nb₀.₄O₁.₉ and GaN(0001), with two interfaces", "formula": "Er22Ga120Nb14H18N120O77", "method": "Quenched from the melt with the learned potential PET-MAD, and partly relaxed in r²SCAN (our DFT code) with the channel's inner planes held. The barriers use this stack's line-up, HSE06 edges for the channel, and dielectric-dependent PBE0 edges for the vibrating glass. The channel is two mirrored halves, whose backs are capped with hydrogen and face each other across a gap.", "check_against_measurements": {"summary": "Barriers for holes were compared with 18 photoemission values from three groups, mostly of simple oxides on GaN. A change of insulator within one group's values was 0.63 eV off, against 1.03 eV for predicting no change, but among the metal oxides alone it was hardly better than predicting no change. Barriers for electrons failed the same check (1.6 eV off, no better than no change), and oxynitrides, the interface's own dipole and the other properties are unchecked.", "properties": {"barrier for holes": {"bar": "missed, with an error in a change of 0.63 eV, where 0.5 was allowed and predicting no change gives 1.03", "least_change_taken_as_resolved": "0.65 eV"}}, "failed": {"barrier for electrons": "an error in a change of 1.63 eV, against a bar of 0.50 and 1.60 for predicting no change"}}, "known_limit": "Against 12 measured cases on GaN and SiC, ten of this method's conduction edges were within about 0.8 eV, as often high as low. MgO's was about 3 eV too low, and that of an oxide of Al and Ti 1.5 eV too high. So a change in the barrier for electrons between insulators was no better than predicting none. Where our DFT code holds a lanthanide's 4f shell in the core, it uses pslibrary's PAW files with an added f projector. That projector was set by agreement with VASP, so a repeat in VASP isn't wholly independent.", "caveats": ["The learned potential treated Er as Y. DFT has Er with its 4f shell in the core, so the edges leave out any 4f levels.", "By our own rule, a cell is partly crystallised if its cations' strongest Bragg peak is over half a perfect crystal's. Glassy ones have 0.15 to 0.4 of it, and some lie between.", "The hybrid's gaps of these glasses can miss those of real films by about 2 eV either way. Silica's is 9.9 eV against a measured 8.9 (Afanas'ev and Stesmans, 2000), and MgO's barriers on GaN are 2.3 eV for holes and 0.1 for electrons, against a measured 1.2 and 2.8 (Supardan and colleagues, 2019)."], "quench_ps": 13.8, "partly_crystallised": false, "strongest_bragg_peak_of_the_cations": 0.289, "barriers_ev": {"electrons": 1.942, "holes": 0.274}, "r2scan_gap_at_one_k_point_ev": 1.965, "largest_force_left_ev_angstrom": 0.553, "structure_from_learned_potential": {"lattice_angstrom": [[9.567, 5.524, 0.0], [-9.567, 5.524, 0.0], [0.0, 0.0, 46.343]], "sites_fractional": [["Ga", 0.9916, 0.4951, 0.6073], ["Ga", 0.1643, 0.828, 0.5961], ["Ga", 0.9997, 0.0016, 0.6059], ["Ga", 0.1642, 0.3282, 0.6074], ["Ga", 0.3311, 0.6623, 0.6047], ["Ga", 0.3278, 0.1647, 0.6061], ["Ga", 0.5041, 0.5041, 0.6081], ["Ga", 0.669, 0.8325, 0.6087], ["Ga", 0.5012, 0.9996, 0.5978], ["Ga", 0.6603, 0.3336, 0.6061], ["Ga", 0.8398, 0.6702, 0.6088], ["Ga", 0.8299, 0.1668, 0.6075], ["N", 0.1612, 0.6596, 0.591], ["N", 0.3326, 0.9985, 0.591], ["N", 0.165, 0.1657, 0.5912], ["N", 0.3336, 0.496, 0.5925], ["N", 0.5006, 0.8318, 0.5919], ["N", 0.494, 0.332, 0.5922], ["N", 0.6712, 0.6687, 0.593], ["N", 0.8307, 0.0, 0.5928], ["N", 0.6656, 0.1684, 0.5913], ["N", 0.8296, 0.4999, 0.5926], ["N", 0.001, 0.8353, 0.5909], ["N", 0.9978, 0.332, 0.5926], ["Ga", 0.1655, 0.6626, 0.5483], ["Ga", 0.3337, 0.0022, 0.5475], ["Ga", 0.1661, 0.1671, 0.5496], ["Ga", 0.3336, 0.4975, 0.5502], ["Ga", 0.501, 0.8311, 0.5489], ["Ga", 0.4995, 0.3342, 0.5501], ["Ga", 0.6671, 0.6665, 0.5507], ["Ga", 0.8324, 1.0, 0.5504], ["Ga", 0.6696, 0.1696, 0.5487], ["Ga", 0.8332, 0.5008, 0.5503], ["Ga", 0.9967, 0.8333, 0.5485], ["Ga", 0.0002, 0.333, 0.5504], ["N", 0.0, 0.5, 0.5356], ["N", 0.1667, 0.8333, 0.5356], ["N", 0.0, 0.0, 0.5356], ["N", 0.1667, 0.3333, 0.5356], ["N", 0.3333, 0.6667, 0.5356], ["N", 0.3333, 0.1667, 0.5356], ["N", 0.5, 0.5, 0.5356], ["N", 0.6667, 0.8333, 0.5356], ["N", 0.5, 0.0, 0.5356], ["N", 0.6667, 0.3333, 0.5356], ["N", 0.8333, 0.6667, 0.5356], ["N", 0.8333, 0.1667, 0.5356], ["Ga", 0.0, 0.5, 0.4934], ["Ga", 0.1667, 0.8333, 0.4934], ["Ga", 0.0, 0.0, 0.4934], ["Ga", 0.1667, 0.3333, 0.4934], ["Ga", 0.3333, 0.6667, 0.4934], ["Ga", 0.3333, 0.1667, 0.4934], ["Ga", 0.5, 0.5, 0.4934], ["Ga", 0.6667, 0.8333, 0.4934], ["Ga", 0.5, 0.0, 0.4934], ["Ga", 0.6667, 0.3333, 0.4934], ["Ga", 0.8333, 0.6667, 0.4934], ["Ga", 0.8333, 0.1667, 0.4934], ["N", 0.1667, 0.6667, 0.4795], ["N", 0.3333, 1.0, 0.4795], ["N", 0.1667, 0.1667, 0.4795], ["N", 0.3333, 0.5, 0.4795], ["N", 0.5, 0.8333, 0.4795], ["N", 0.5, 0.3333, 0.4795], ["N", 0.6667, 0.6667, 0.4795], ["N", 0.8333, 1.0, 0.4795], ["N", 0.6667, 0.1667, 0.4795], ["N", 0.8333, 0.5, 0.4795], ["N", 0.0, 0.8333, 0.4795], ["N", 1.0, 0.3333, 0.4795], ["Ga", 0.1667, 0.6667, 0.4373], ["Ga", 0.3333, 1.0, 0.4373], ["Ga", 0.1667, 0.1667, 0.4373], ["Ga", 0.3333, 0.5, 0.4373], ["Ga", 0.5, 0.8333, 0.4373], ["Ga", 0.5, 0.3333, 0.4373], ["Ga", 0.6667, 0.6667, 0.4373], ["Ga", 0.8333, 1.0, 0.4373], ["Ga", 0.6667, 0.1667, 0.4373], ["Ga", 0.8333, 0.5, 0.4373], ["Ga", 0.0, 0.8333, 0.4373], ["Ga", 1.0, 0.3333, 0.4373], ["N", 0.0, 0.5, 0.4235], ["N", 0.1667, 0.8333, 0.4235], ["N", 0.0, 0.0, 0.4235], ["N", 0.1667, 0.3333, 0.4235], ["N", 0.3333, 0.6667, 0.4235], ["N", 0.3333, 0.1667, 0.4235], ["N", 0.5, 0.5, 0.4235], ["N", 0.6667, 0.8333, 0.4235], ["N", 0.5, 0.0, 0.4235], ["N", 0.6667, 0.3333, 0.4235], ["N", 0.8333, 0.6667, 0.4235], ["N", 0.8333, 0.1667, 0.4235], ["Ga", 0.0, 0.5, 0.3813], ["Ga", 0.1667, 0.8333, 0.3813], ["Ga", 0.0, 0.0, 0.3813], ["Ga", 0.1667, 0.3333, 0.3813], ["Ga", 0.3333, 0.6667, 0.3813], ["Ga", 0.3333, 0.1667, 0.3813], ["Ga", 0.5, 0.5, 0.3813], ["Ga", 0.6667, 0.8333, 0.3813], ["Ga", 0.5, 0.0, 0.3813], ["Ga", 0.6667, 0.3333, 0.3813], ["Ga", 0.8333, 0.6667, 0.3813], ["Ga", 0.8333, 0.1667, 0.3813], ["N", 0.1667, 0.6667, 0.3675], ["N", 0.3333, 1.0, 0.3675], ["N", 0.1667, 0.1667, 0.3675], ["N", 0.3333, 0.5, 0.3675], ["N", 0.5, 0.8333, 0.3675], ["N", 0.5, 0.3333, 0.3675], ["N", 0.6667, 0.6667, 0.3675], ["N", 0.8333, 1.0, 0.3675], ["N", 0.6667, 0.1667, 0.3675], ["N", 0.8333, 0.5, 0.3675], ["N", 0.0, 0.8333, 0.3675], ["N", 1.0, 0.3333, 0.3675], ["H", 0.3333, 1.0, 0.3454], ["H", 0.1667, 0.1667, 0.3454], ["H", 0.3333, 0.5, 0.3454], ["H", 0.5, 0.8333, 0.3454], ["H", 0.6667, 0.6667, 0.3454], ["H", 0.6667, 0.1667, 0.3454], ["H", 0.8333, 0.5, 0.3454], ["H", 0.0, 0.8333, 0.3454], ["H", 1.0, 0.3333, 0.3454], ["Ga", 0.009, 0.515, 0.9982], ["Ga", 0.186, 0.8411, 0.0005], ["Ga", 0.0059, 0.003, 0.0002], ["Ga", 0.1652, 0.341, 0.0011], ["Ga", 0.3404, 0.6755, 0.9976], ["Ga", 0.3348, 0.1763, 0.0078], ["Ga", 0.4947, 0.4996, 0.9986], ["Ga", 0.6724, 0.8427, 0.9996], ["Ga", 0.4816, 0.9897, 0.9997], ["Ga", 0.6716, 0.3374, 0.9954], ["Ga", 0.8383, 0.6688, 0.006], ["Ga", 0.8346, 0.1716, 0.9975], ["N", 0.175, 0.6712, 0.0147], ["N", 0.3341, 0.0129, 0.0173], ["N", 0.1675, 0.175, 0.0148], ["N", 0.3352, 0.5058, 0.0141], ["N", 0.5056, 0.8371, 0.0138], ["N", 0.5071, 0.3401, 0.0132], ["N", 0.6683, 0.6696, 0.0117], ["N", 0.8388, 0.0061, 0.0135], ["N", 0.6592, 0.163, 0.0102], ["N", 0.8354, 0.5007, 0.0137], ["N", 0.0095, 0.8343, 0.0133], ["N", 0.9972, 0.3403, 0.0133], ["Ga", 0.1677, 0.666, 0.056], ["Ga", 0.3337, 0.0002, 0.0582], ["Ga", 0.1655, 0.168, 0.0571], ["Ga", 0.3334, 0.5014, 0.0557], ["Ga", 0.4999, 0.833, 0.0557], ["Ga", 0.5036, 0.3361, 0.0562], ["Ga", 0.6653, 0.6672, 0.0559], ["Ga", 0.8337, 0.0015, 0.0555], ["Ga", 0.6656, 0.166, 0.0541], ["Ga", 0.834, 0.4981, 0.0561], ["Ga", 0.003, 0.8347, 0.0564], ["Ga", 0.999, 0.3343, 0.0554], ["N", 0.0, 0.5, 0.0699], ["N", 0.1667, 0.8333, 0.0699], ["N", 0.0, 0.0, 0.0699], ["N", 0.1667, 0.3333, 0.0699], ["N", 0.3333, 0.6667, 0.0699], ["N", 0.3333, 0.1667, 0.0699], ["N", 0.5, 0.5, 0.0699], ["N", 0.6667, 0.8333, 0.0699], ["N", 0.5, 0.0, 0.0699], ["N", 0.6667, 0.3333, 0.0699], ["N", 0.8333, 0.6667, 0.0699], ["N", 0.8333, 0.1667, 0.0699], ["Ga", 0.0, 0.5, 0.1121], ["Ga", 0.1667, 0.8333, 0.1121], ["Ga", 0.0, 0.0, 0.1121], ["Ga", 0.1667, 0.3333, 0.1121], ["Ga", 0.3333, 0.6667, 0.1121], ["Ga", 0.3333, 0.1667, 0.1121], ["Ga", 0.5, 0.5, 0.1121], ["Ga", 0.6667, 0.8333, 0.1121], ["Ga", 0.5, 0.0, 0.1121], ["Ga", 0.6667, 0.3333, 0.1121], ["Ga", 0.8333, 0.6667, 0.1121], ["Ga", 0.8333, 0.1667, 0.1121], ["N", 0.1667, 0.6667, 0.1259], ["N", 0.3333, 1.0, 0.1259], ["N", 0.1667, 0.1667, 0.1259], ["N", 0.3333, 0.5, 0.1259], ["N", 0.5, 0.8333, 0.1259], ["N", 0.5, 0.3333, 0.1259], ["N", 0.6667, 0.6667, 0.1259], ["N", 0.8333, 1.0, 0.1259], ["N", 0.6667, 0.1667, 0.1259], ["N", 0.8333, 0.5, 0.1259], ["N", 0.0, 0.8333, 0.1259], ["N", 1.0, 0.3333, 0.1259], ["Ga", 0.1667, 0.6667, 0.1681], ["Ga", 0.3333, 1.0, 0.1681], ["Ga", 0.1667, 0.1667, 0.1681], ["Ga", 0.3333, 0.5, 0.1681], ["Ga", 0.5, 0.8333, 0.1681], ["Ga", 0.5, 0.3333, 0.1681], ["Ga", 0.6667, 0.6667, 0.1681], ["Ga", 0.8333, 1.0, 0.1681], ["Ga", 0.6667, 0.1667, 0.1681], ["Ga", 0.8333, 0.5, 0.1681], ["Ga", 0.0, 0.8333, 0.1681], ["Ga", 1.0, 0.3333, 0.1681], ["N", 0.0, 0.5, 0.1819], ["N", 0.1667, 0.8333, 0.1819], ["N", 0.0, 0.0, 0.1819], ["N", 0.1667, 0.3333, 0.1819], ["N", 0.3333, 0.6667, 0.1819], ["N", 0.3333, 0.1667, 0.1819], ["N", 0.5, 0.5, 0.1819], ["N", 0.6667, 0.8333, 0.1819], ["N", 0.5, 0.0, 0.1819], ["N", 0.6667, 0.3333, 0.1819], ["N", 0.8333, 0.6667, 0.1819], ["N", 0.8333, 0.1667, 0.1819], ["Ga", 0.0, 0.5, 0.2242], ["Ga", 0.1667, 0.8333, 0.2242], ["Ga", 0.0, 0.0, 0.2242], ["Ga", 0.1667, 0.3333, 0.2242], ["Ga", 0.3333, 0.6667, 0.2242], ["Ga", 0.3333, 0.1667, 0.2242], ["Ga", 0.5, 0.5, 0.2242], ["Ga", 0.6667, 0.8333, 0.2242], ["Ga", 0.5, 0.0, 0.2242], ["Ga", 0.6667, 0.3333, 0.2242], ["Ga", 0.8333, 0.6667, 0.2242], ["Ga", 0.8333, 0.1667, 0.2242], ["N", 0.1667, 0.6667, 0.238], ["N", 0.3333, 1.0, 0.238], ["N", 0.1667, 0.1667, 0.238], ["N", 0.3333, 0.5, 0.238], ["N", 0.5, 0.8333, 0.238], ["N", 0.5, 0.3333, 0.238], ["N", 0.6667, 0.6667, 0.238], ["N", 0.8333, 1.0, 0.238], ["N", 0.6667, 0.1667, 0.238], ["N", 0.8333, 0.5, 0.238], ["N", 0.0, 0.8333, 0.238], ["N", 1.0, 0.3333, 0.238], ["H", 0.3333, 1.0, 0.26], ["H", 0.1667, 0.1667, 0.26], ["H", 0.3333, 0.5, 0.26], ["H", 0.5, 0.8333, 0.26], ["H", 0.6667, 0.6667, 0.26], ["H", 0.6667, 0.1667, 0.26], ["H", 0.8333, 0.5, 0.26], ["H", 0.0, 0.8333, 0.26], ["H", 1.0, 0.3333, 0.26], ["O", 0.33, 0.8755, 0.9733], ["O", 0.1659, 0.3568, 0.9615], ["Nb", 0.1642, 0.4983, 0.8213], ["Er", 0.7107, 0.6768, 0.6739], ["O", 0.2503, 0.926, 0.7851], ["O", 0.6373, 0.3141, 0.645], ["Nb", 0.4475, 0.0222, 0.7885], ["O", 0.1905, 0.0252, 0.7078], ["Er", 0.014, 0.3358, 0.7456], ["Er", 0.4727, 0.8001, 0.6755], ["Er", 0.2467, 0.7563, 0.9315], ["O", 0.3188, 0.6054, 0.7002], ["Nb", 0.6299, 0.3526, 0.7313], ["O", 0.4698, 0.4205, 0.7152], ["O", 0.0993, 0.3577, 0.7953], ["O", 0.3753, 0.6667, 0.958], ["O", 0.0025, 0.479, 0.8418], ["O", 0.2641, 0.1704, 0.8787], ["O", 0.518, 0.7737, 0.8628], ["O", 0.3007, 0.3815, 0.9027], ["O", 0.9817, 0.3196, 0.6974], ["Er", 0.92, 0.0525, 0.9345], ["O", 0.7878, 0.6938, 0.9206], ["O", 0.3643, 0.5726, 0.8181], ["Er", 0.1572, 0.487, 0.6686], ["Er", 0.9487, 0.1203, 0.6719], ["Er", 0.8021, 0.4197, 0.792], ["O", 0.8596, 0.1896, 0.9583], ["O", 0.8423, 0.3553, 0.8912], ["O", 0.7698, 0.9046, 0.8147], ["O", 0.9222, 0.1147, 0.7577], ["O", 0.0108, 0.0028, 0.6449], ["O", 0.6873, 0.8689, 0.9595], ["Er", 0.3836, 0.9857, 0.7174], ["Nb", 0.594, 0.8083, 0.9235], ["Er", 0.6905, 0.9097, 0.7365], ["O", 0.7257, 0.4794, 0.6999], ["O", 0.0301, 0.7625, 0.8899], ["O", 0.0124, 0.521, 0.7655], ["Nb", 0.413, 0.5509, 0.7271], ["O", 0.0325, 0.7835, 0.7454], ["Er", 0.1501, 0.9353, 0.6667], ["O", 0.8135, 0.2379, 0.809], ["O", 0.9456, 0.2018, 0.8548], ["O", 0.4244, 0.1365, 0.8162], ["O", 0.1688, 0.9316, 0.8434], ["O", 0.6186, 0.4234, 0.7687], ["O", 0.4885, 0.6434, 0.7622], ["Nb", 0.8839, 0.8037, 0.8887], ["O", 0.4851, 0.8858, 0.9151], ["O", 0.8841, 0.7061, 0.6471], ["O", 0.6332, 0.6326, 0.8086], ["Er", 0.4448, 0.5291, 0.865], ["O", 0.4185, 0.0642, 0.8812], ["O", 0.8774, 0.9608, 0.7063], ["O", 0.5013, 0.6206, 0.9137], ["O", 0.5662, 0.9613, 0.7091], ["O", 0.7759, 0.3275, 0.7421], ["Nb", 0.4671, 0.9146, 0.8668], ["O", 0.6495, 0.1015, 0.8631], ["Er", 0.5378, 0.7831, 0.8083], ["O", 0.2788, 0.7742, 0.744], ["O", 0.0312, 0.0026, 0.9626], ["O", 0.3171, 0.6569, 0.643], ["Nb", 0.8148, 0.7662, 0.7998], ["Nb", 0.2031, 0.0714, 0.8105], ["Er", 0.931, 0.1245, 0.8072], ["O", 0.0289, 0.24, 0.908], ["O", 0.81, 0.167, 0.6471], ["O", 0.7228, 0.3724, 0.8379], ["Nb", 0.1281, 0.238, 0.8749], ["Nb", 0.1269, 0.7195, 0.7666], ["O", 0.5319, 0.5103, 0.6479], ["O", 0.0238, 0.997, 0.8935], ["O", 0.1472, 0.3108, 0.6472], ["O", 0.1229, 0.153, 0.8341], ["Er", 0.4634, 0.3105, 0.6706], ["O", 0.4477, 0.9127, 0.8267], ["O", 0.222, 0.9404, 0.9248], ["O", 0.2035, 0.4201, 0.8578], ["O", 0.9184, 0.6612, 0.8018], ["O", 0.5602, 0.9411, 0.7759], ["O", 0.1858, 0.5386, 0.9176], ["O", 0.0234, 0.9586, 0.7934], ["O", 0.6976, 0.376, 0.9573], ["Er", 0.0409, 0.7005, 0.8433], ["O", 0.3133, 0.8829, 0.6758], ["O", 0.2422, 0.4145, 0.743], ["O", 0.7982, 0.8019, 0.7616], ["O", 0.2673, 0.2029, 0.7814], ["O", 0.7559, 0.9029, 0.9019], ["Er", 0.8007, 0.3379, 0.6738], ["O", 0.4944, 0.1408, 0.7572], ["Nb", 0.2187, 0.9772, 0.8867], ["Er", 0.0226, 0.9786, 0.7417], ["Er", 0.5112, 0.2676, 0.8574], ["O", 0.8475, 0.7455, 0.8509], ["O", 0.3131, 0.1334, 0.6451], ["Er", 0.432, 0.4312, 0.7903], ["O", 0.2734, 0.8063, 0.8782], ["O", 0.9787, 0.4853, 0.6471], ["O", 0.1849, 0.6754, 0.809], ["O", 0.5878, 0.7186, 0.7065], ["O", 0.4271, 0.3754, 0.8337], ["O", 0.5342, 0.2095, 0.7021], ["O", 0.57, 0.4423, 0.8853], ["Er", 0.9557, 0.3828, 0.9309], ["Er", 0.6234, 0.4823, 0.9286], ["O", 0.0374, 0.569, 0.9602], ["Nb", 0.3023, 0.4804, 0.9354], ["Nb", 0.8138, 0.2742, 0.8544], ["O", 0.4604, 0.4649, 0.9598], ["O", 0.6545, 0.82, 0.648]]}, "structure_after_r2scan": {"lattice_angstrom": [[9.567, 5.524, 0.0], [-9.567, 5.524, 0.0], [0.0, 0.0, 46.343]], "sites_fractional": [["Ga", 0.9961, 0.4964, 0.6081], ["Ga", 0.1652, 0.8285, 0.5975], ["Ga", 0.9997, 0.0014, 0.6053], ["Ga", 0.1637, 0.3286, 0.6088], ["Ga", 0.3294, 0.6583, 0.6064], ["Ga", 0.3305, 0.1701, 0.6075], ["Ga", 0.5064, 0.505, 0.6092], ["Ga", 0.6669, 0.8336, 0.6076], ["Ga", 0.5005, 0.0002, 0.5987], ["Ga", 0.6613, 0.3326, 0.6058], ["Ga", 0.8366, 0.6689, 0.6096], ["Ga", 0.831, 0.1661, 0.6064], ["N", 0.1635, 0.6609, 0.5916], ["N", 0.3324, 0.0009, 0.5918], ["N", 0.1662, 0.167, 0.5916], ["N", 0.334, 0.4945, 0.5931], ["N", 0.4969, 0.8303, 0.5923], ["N", 0.4963, 0.3337, 0.5923], ["N", 0.6708, 0.67, 0.5928], ["N", 0.8309, 0.9995, 0.5921], ["N", 0.6659, 0.1672, 0.5909], ["N", 0.8321, 0.5004, 0.5932], ["N", 0.0007, 0.8338, 0.5913], ["N", 0.999, 0.3327, 0.5925], ["Ga", 0.1658, 0.6628, 0.549], ["Ga", 0.3335, 0.0025, 0.5482], ["Ga", 0.1668, 0.1679, 0.5501], ["Ga", 0.3336, 0.4972, 0.5509], ["Ga", 0.5001, 0.8308, 0.5493], ["Ga", 0.4994, 0.3345, 0.5504], ["Ga", 0.6671, 0.6663, 0.5508], ["Ga", 0.8325, 0.9999, 0.5501], ["Ga", 0.6692, 0.1692, 0.5488], ["Ga", 0.8337, 0.501, 0.5508], ["Ga", 0.9969, 0.833, 0.549], ["Ga", 0.0008, 0.3334, 0.5506], ["N", 0.0, 0.5, 0.5356], ["N", 0.1667, 0.8333, 0.5356], ["N", 0.0, 0.0, 0.5356], ["N", 0.1667, 0.3333, 0.5356], ["N", 0.3333, 0.6667, 0.5356], ["N", 0.3333, 0.1667, 0.5356], ["N", 0.5, 0.5, 0.5356], ["N", 0.6667, 0.8333, 0.5356], ["N", 0.5, 0.0, 0.5356], ["N", 0.6667, 0.3333, 0.5356], ["N", 0.8333, 0.6667, 0.5356], ["N", 0.8333, 0.1667, 0.5356], ["Ga", 0.0, 0.5, 0.4934], ["Ga", 0.1667, 0.8333, 0.4934], ["Ga", 0.0, 0.0, 0.4934], ["Ga", 0.1667, 0.3333, 0.4934], ["Ga", 0.3333, 0.6667, 0.4934], ["Ga", 0.3333, 0.1667, 0.4934], ["Ga", 0.5, 0.5, 0.4934], ["Ga", 0.6667, 0.8333, 0.4934], ["Ga", 0.5, 0.0, 0.4934], ["Ga", 0.6667, 0.3333, 0.4934], ["Ga", 0.8333, 0.6667, 0.4934], ["Ga", 0.8333, 0.1667, 0.4934], ["N", 0.1667, 0.6667, 0.4795], ["N", 0.3333, 1.0, 0.4795], ["N", 0.1667, 0.1667, 0.4795], ["N", 0.3333, 0.5, 0.4795], ["N", 0.5, 0.8333, 0.4795], ["N", 0.5, 0.3333, 0.4795], ["N", 0.6667, 0.6667, 0.4795], ["N", 0.8333, 1.0, 0.4795], ["N", 0.6667, 0.1667, 0.4795], ["N", 0.8333, 0.5, 0.4795], ["N", 0.0, 0.8333, 0.4795], ["N", 1.0, 0.3333, 0.4795], ["Ga", 0.1667, 0.6667, 0.4373], ["Ga", 0.3333, 1.0, 0.4373], ["Ga", 0.1667, 0.1667, 0.4373], ["Ga", 0.3333, 0.5, 0.4373], ["Ga", 0.5, 0.8333, 0.4373], ["Ga", 0.5, 0.3333, 0.4373], ["Ga", 0.6667, 0.6667, 0.4373], ["Ga", 0.8333, 1.0, 0.4373], ["Ga", 0.6667, 0.1667, 0.4373], ["Ga", 0.8333, 0.5, 0.4373], ["Ga", 0.0, 0.8333, 0.4373], ["Ga", 1.0, 0.3333, 0.4373], ["N", 0.0, 0.5, 0.4235], ["N", 0.1667, 0.8333, 0.4235], ["N", 0.0, 0.0, 0.4235], ["N", 0.1667, 0.3333, 0.4235], ["N", 0.3333, 0.6667, 0.4235], ["N", 0.3333, 0.1667, 0.4235], ["N", 0.5, 0.5, 0.4235], ["N", 0.6667, 0.8333, 0.4235], ["N", 0.5, 0.0, 0.4235], ["N", 0.6667, 0.3333, 0.4235], ["N", 0.8333, 0.6667, 0.4235], ["N", 0.8333, 0.1667, 0.4235], ["Ga", 0.0, 0.5, 0.3813], ["Ga", 0.1667, 0.8333, 0.3813], ["Ga", 0.0, 0.0, 0.3813], ["Ga", 0.1667, 0.3333, 0.3813], ["Ga", 0.3333, 0.6667, 0.3813], ["Ga", 0.3333, 0.1667, 0.3813], ["Ga", 0.5, 0.5, 0.3813], ["Ga", 0.6667, 0.8333, 0.3813], ["Ga", 0.5, 0.0, 0.3813], ["Ga", 0.6667, 0.3333, 0.3813], ["Ga", 0.8333, 0.6667, 0.3813], ["Ga", 0.8333, 0.1667, 0.3813], ["N", 0.1667, 0.6667, 0.3675], ["N", 0.3333, 1.0, 0.3675], ["N", 0.1667, 0.1667, 0.3675], ["N", 0.3333, 0.5, 0.3675], ["N", 0.5, 0.8333, 0.3675], ["N", 0.5, 0.3333, 0.3675], ["N", 0.6667, 0.6667, 0.3675], ["N", 0.8333, 1.0, 0.3675], ["N", 0.6667, 0.1667, 0.3675], ["N", 0.8333, 0.5, 0.3675], ["N", 0.0, 0.8333, 0.3675], ["N", 1.0, 0.3333, 0.3675], ["H", 0.3333, 1.0, 0.3454], ["H", 0.1667, 0.1667, 0.3454], ["H", 0.3333, 0.5, 0.3454], ["H", 0.5, 0.8333, 0.3454], ["H", 0.6667, 0.6667, 0.3454], ["H", 0.6667, 0.1667, 0.3454], ["H", 0.8333, 0.5, 0.3454], ["H", 0.0, 0.8333, 0.3454], ["H", 1.0, 0.3333, 0.3454], ["Ga", 0.0077, 0.5092, 0.9974], ["Ga", 0.1845, 0.8366, 0.0002], ["Ga", 0.0039, 0.9989, 0.9991], ["Ga", 0.1635, 0.3366, 0.0003], ["Ga", 0.3402, 0.6715, 0.9966], ["Ga", 0.3347, 0.1734, 0.0074], ["Ga", 0.4933, 0.4944, 0.9979], ["Ga", 0.6713, 0.839, 0.9991], ["Ga", 0.4812, 0.9857, 0.9991], ["Ga", 0.6696, 0.3335, 0.9953], ["Ga", 0.8373, 0.666, 0.0051], ["Ga", 0.8339, 0.1667, 0.9965], ["N", 0.1735, 0.6664, 0.0143], ["N", 0.3337, 0.0089, 0.0166], ["N", 0.1661, 0.1705, 0.0141], ["N", 0.3339, 0.5018, 0.0135], ["N", 0.5041, 0.8332, 0.0135], ["N", 0.5061, 0.337, 0.0135], ["N", 0.6668, 0.6659, 0.0115], ["N", 0.8374, 0.0022, 0.0133], ["N", 0.6594, 0.1596, 0.01], ["N", 0.8354, 0.4983, 0.0131], ["N", 0.0088, 0.8314, 0.0131], ["N", 0.996, 0.3357, 0.0129], ["Ga", 0.1676, 0.6653, 0.0556], ["Ga", 0.3338, 1.0, 0.0578], ["Ga", 0.165, 0.1676, 0.0566], ["Ga", 0.3331, 0.501, 0.0552], ["Ga", 0.4997, 0.8325, 0.0555], ["Ga", 0.5033, 0.3358, 0.056], ["Ga", 0.6651, 0.6667, 0.0556], ["Ga", 0.8335, 0.0012, 0.0552], ["Ga", 0.6656, 0.1653, 0.0538], ["Ga", 0.8342, 0.4979, 0.0556], ["Ga", 0.0028, 0.8343, 0.056], ["Ga", 0.9986, 0.3337, 0.055], ["N", 0.0, 0.5, 0.0699], ["N", 0.1667, 0.8333, 0.0699], ["N", 0.0, 0.0, 0.0699], ["N", 0.1667, 0.3333, 0.0699], ["N", 0.3333, 0.6667, 0.0699], ["N", 0.3333, 0.1667, 0.0699], ["N", 0.5, 0.5, 0.0699], ["N", 0.6667, 0.8333, 0.0699], ["N", 0.5, 0.0, 0.0699], ["N", 0.6667, 0.3333, 0.0699], ["N", 0.8333, 0.6667, 0.0699], ["N", 0.8333, 0.1667, 0.0699], ["Ga", 0.0, 0.5, 0.1121], ["Ga", 0.1667, 0.8333, 0.1121], ["Ga", 0.0, 0.0, 0.1121], ["Ga", 0.1667, 0.3333, 0.1121], ["Ga", 0.3333, 0.6667, 0.1121], ["Ga", 0.3333, 0.1667, 0.1121], ["Ga", 0.5, 0.5, 0.1121], ["Ga", 0.6667, 0.8333, 0.1121], ["Ga", 0.5, 0.0, 0.1121], ["Ga", 0.6667, 0.3333, 0.1121], ["Ga", 0.8333, 0.6667, 0.1121], ["Ga", 0.8333, 0.1667, 0.1121], ["N", 0.1667, 0.6667, 0.1259], ["N", 0.3333, 1.0, 0.1259], ["N", 0.1667, 0.1667, 0.1259], ["N", 0.3333, 0.5, 0.1259], ["N", 0.5, 0.8333, 0.1259], ["N", 0.5, 0.3333, 0.1259], ["N", 0.6667, 0.6667, 0.1259], ["N", 0.8333, 1.0, 0.1259], ["N", 0.6667, 0.1667, 0.1259], ["N", 0.8333, 0.5, 0.1259], ["N", 0.0, 0.8333, 0.1259], ["N", 1.0, 0.3333, 0.1259], ["Ga", 0.1667, 0.6667, 0.1681], ["Ga", 0.3333, 1.0, 0.1681], ["Ga", 0.1667, 0.1667, 0.1681], ["Ga", 0.3333, 0.5, 0.1681], ["Ga", 0.5, 0.8333, 0.1681], ["Ga", 0.5, 0.3333, 0.1681], ["Ga", 0.6667, 0.6667, 0.1681], ["Ga", 0.8333, 1.0, 0.1681], ["Ga", 0.6667, 0.1667, 0.1681], ["Ga", 0.8333, 0.5, 0.1681], ["Ga", 0.0, 0.8333, 0.1681], ["Ga", 1.0, 0.3333, 0.1681], ["N", 0.0, 0.5, 0.1819], ["N", 0.1667, 0.8333, 0.1819], ["N", 0.0, 0.0, 0.1819], ["N", 0.1667, 0.3333, 0.1819], ["N", 0.3333, 0.6667, 0.1819], ["N", 0.3333, 0.1667, 0.1819], ["N", 0.5, 0.5, 0.1819], ["N", 0.6667, 0.8333, 0.1819], ["N", 0.5, 0.0, 0.1819], ["N", 0.6667, 0.3333, 0.1819], ["N", 0.8333, 0.6667, 0.1819], ["N", 0.8333, 0.1667, 0.1819], ["Ga", 0.0, 0.5, 0.2242], ["Ga", 0.1667, 0.8333, 0.2242], ["Ga", 0.0, 0.0, 0.2242], ["Ga", 0.1667, 0.3333, 0.2242], ["Ga", 0.3333, 0.6667, 0.2242], ["Ga", 0.3333, 0.1667, 0.2242], ["Ga", 0.5, 0.5, 0.2242], ["Ga", 0.6667, 0.8333, 0.2242], ["Ga", 0.5, 0.0, 0.2242], ["Ga", 0.6667, 0.3333, 0.2242], ["Ga", 0.8333, 0.6667, 0.2242], ["Ga", 0.8333, 0.1667, 0.2242], ["N", 0.1667, 0.6667, 0.238], ["N", 0.3333, 1.0, 0.238], ["N", 0.1667, 0.1667, 0.238], ["N", 0.3333, 0.5, 0.238], ["N", 0.5, 0.8333, 0.238], ["N", 0.5, 0.3333, 0.238], ["N", 0.6667, 0.6667, 0.238], ["N", 0.8333, 1.0, 0.238], ["N", 0.6667, 0.1667, 0.238], ["N", 0.8333, 0.5, 0.238], ["N", 0.0, 0.8333, 0.238], ["N", 1.0, 0.3333, 0.238], ["H", 0.3333, 1.0, 0.26], ["H", 0.1667, 0.1667, 0.26], ["H", 0.3333, 0.5, 0.26], ["H", 0.5, 0.8333, 0.26], ["H", 0.6667, 0.6667, 0.26], ["H", 0.6667, 0.1667, 0.26], ["H", 0.8333, 0.5, 0.26], ["H", 0.0, 0.8333, 0.26], ["H", 1.0, 0.3333, 0.26], ["O", 0.3267, 0.8648, 0.9726], ["O", 0.1592, 0.3445, 0.9607], ["Nb", 0.1563, 0.4685, 0.8196], ["Er", 0.7143, 0.7177, 0.6736], ["O", 0.2005, 0.8855, 0.7894], ["O", 0.6407, 0.3062, 0.6444], ["Nb", 0.4058, 0.9509, 0.7861], ["O", 0.1607, 0.9914, 0.7079], ["Er", 0.9957, 0.3098, 0.744], ["Er", 0.4609, 0.8042, 0.6746], ["Er", 0.2374, 0.7339, 0.9326], ["O", 0.3119, 0.6397, 0.7019], ["Nb", 0.6122, 0.2824, 0.7358], ["O", 0.4647, 0.441, 0.7088], ["O", 0.0918, 0.3344, 0.7915], ["O", 0.377, 0.6567, 0.957], ["O", 0.9884, 0.4484, 0.8384], ["O", 0.2502, 0.1429, 0.8772], ["O", 0.5011, 0.7392, 0.8601], ["O", 0.2912, 0.3554, 0.9028], ["O", 0.9587, 0.2994, 0.6963], ["Er", 0.9009, 0.0269, 0.9328], ["O", 0.7731, 0.6628, 0.9181], ["O", 0.3559, 0.5377, 0.818], ["Er", 0.158, 0.4779, 0.6738], ["Er", 0.9441, 0.1171, 0.6712], ["Er", 0.801, 0.3901, 0.7936], ["O", 0.8571, 0.1755, 0.9573], ["O", 0.8416, 0.3241, 0.8904], ["O", 0.7583, 0.8814, 0.8129], ["O", 0.9047, 0.0876, 0.7542], ["O", 0.0073, 0.0029, 0.6442], ["O", 0.6792, 0.8578, 0.9591], ["Er", 0.3536, 0.961, 0.7168], ["Nb", 0.5758, 0.7817, 0.9241], ["Er", 0.6795, 0.9143, 0.7353], ["O", 0.7021, 0.3971, 0.7027], ["O", 0.0138, 0.7277, 0.8875], ["O", 0.9983, 0.498, 0.763], ["Nb", 0.397, 0.549, 0.7245], ["O", 0.0138, 0.7533, 0.7421], ["Er", 0.155, 0.9494, 0.6651], ["O", 0.8111, 0.2118, 0.8088], ["O", 0.9304, 0.1649, 0.854], ["O", 0.3988, 0.0898, 0.8129], ["O", 0.1413, 0.9061, 0.8433], ["O", 0.6115, 0.3812, 0.7692], ["O", 0.4453, 0.5883, 0.7632], ["Nb", 0.8724, 0.773, 0.8865], ["O", 0.4631, 0.8517, 0.9122], ["O", 0.872, 0.705, 0.6478], ["O", 0.631, 0.6086, 0.8051], ["Er", 0.4289, 0.493, 0.8645], ["O", 0.4044, 0.0331, 0.8784], ["O", 0.8541, 0.9308, 0.7015], ["O", 0.4943, 0.5957, 0.9122], ["O", 0.5525, 0.9638, 0.7085], ["O", 0.7604, 0.2631, 0.7478], ["Nb", 0.4531, 0.8819, 0.8648], ["O", 0.635, 0.0701, 0.8615], ["Er", 0.5279, 0.7479, 0.8075], ["O", 0.2842, 0.7935, 0.7531], ["O", 0.0152, 0.9858, 0.9615], ["O", 0.3121, 0.6394, 0.6446], ["Nb", 0.8106, 0.7518, 0.7978], ["Nb", 0.1979, 0.0526, 0.8081], ["Er", 0.924, 0.0993, 0.8053], ["O", 0.0193, 0.2136, 0.9076], ["O", 0.8112, 0.1616, 0.6457], ["O", 0.709, 0.3392, 0.8371], ["Nb", 0.1125, 0.2057, 0.8736], ["Nb", 0.0964, 0.6953, 0.7677], ["O", 0.5455, 0.5187, 0.648], ["O", 0.0047, 0.9665, 0.8926], ["O", 0.137, 0.3063, 0.6482], ["O", 0.1108, 0.129, 0.832], ["Er", 0.4893, 0.323, 0.6727], ["O", 0.4387, 0.8809, 0.8237], ["O", 0.2051, 0.9041, 0.922], ["O", 0.1907, 0.388, 0.8569], ["O", 0.9245, 0.6475, 0.7991], ["O", 0.5435, 0.8942, 0.774], ["O", 0.1858, 0.5231, 0.9161], ["O", 0.0091, 0.9463, 0.7895], ["O", 0.6854, 0.3651, 0.9573], ["Er", 0.0398, 0.6785, 0.8418], ["O", 0.3089, 0.8861, 0.6722], ["O", 0.2057, 0.4014, 0.726], ["O", 0.7816, 0.7836, 0.7596], ["O", 0.2614, 0.1895, 0.7801], ["O", 0.7348, 0.8736, 0.9021], ["Er", 0.8122, 0.3376, 0.6707], ["O", 0.4741, 0.0889, 0.7578], ["Nb", 0.2055, 0.9494, 0.884], ["Er", 0.9922, 0.9456, 0.7393], ["Er", 0.4997, 0.2357, 0.8551], ["O", 0.8366, 0.7205, 0.8481], ["O", 0.3201, 0.1505, 0.6467], ["Er", 0.4356, 0.4079, 0.7898], ["O", 0.2556, 0.7766, 0.8718], ["O", 0.9933, 0.488, 0.6478], ["O", 0.1765, 0.6437, 0.8078], ["O", 0.5717, 0.7242, 0.7069], ["O", 0.418, 0.3443, 0.8326], ["O", 0.4619, 0.18, 0.7083], ["O", 0.5521, 0.4042, 0.8841], ["Er", 0.9616, 0.3633, 0.9295], ["Er", 0.6084, 0.4576, 0.9269], ["O", 0.0395, 0.5526, 0.959], ["Nb", 0.2989, 0.461, 0.9343], ["Nb", 0.8027, 0.2419, 0.8537], ["O", 0.4544, 0.4501, 0.9595], ["O", 0.6478, 0.8314, 0.647]]}, "definitions": "The barrier for holes is the channel's valence edge less the insulator's, and that for electrons is the insulator's conduction edge less the channel's. By our own rule, the glass's valence edge passes over one filled level for every 20 anions, which in oxides usually puts it 0.2 to 0.7 eV under the highest, and with nitrogen can put it further. Its conduction edge passes over up to as many empty levels that are spread over fewer than ten atoms.", "run_times": ["r²SCAN and HSE06 on the channel's crystal in our DFT code (4 atoms): 11 s on 16 vCPUs (Intel Xeon).", "melt, quench and vibrations of the glass with PET-MAD, 6 runs (99 atoms): 992 to 2,217 s each on 4 vCPUs (AMD EPYC, Intel Xeon).", "r²SCAN relaxation of the glass in our DFT code, 6 runs (99 atoms): 224 to 645 s each on 16 vCPUs (AMD EPYC, Intel Xeon).", "levels of the glass in our DFT code, once with HSE06 and twice with dielectric-dependent PBE0, 6 runs (99 atoms): 274 to 378 s each on 16 vCPUs (AMD EPYC).", "melt and quench of the insulator on the channel with PET-MAD, 10 runs (281 atoms): 888 to 5,914 s each on 16 vCPUs (AMD EPYC, Intel Xeon).", "r²SCAN relaxation of the stack in our DFT code, 10 runs (371 atoms): 535 to 1,474 s each on 16 vCPUs (AMD EPYC, Intel Xeon)."]}